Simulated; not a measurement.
{"formula": "Li4MnHfO6", "space_group": "C2", "property": "relaxed structure and formation energy", "method": {"name": "r²SCAN+U (U = 1.7 eV on Mn)", "program": "dft", "known_error": "On oxides and halides with a U in our tests, it missed measured formation enthalpies by 0.03 eV per atom and volumes by 1% on average. Its competing phases and elements may have used any of our builds. Put on one zero, their energies agreed within 0.13 meV per atom in nine of ten, but about one magnetic run in fifty ended in another state."}, "notes": ["A learned potential took the relaxation's first steps, and DFT finished it. No distortion of lower symmetry was looked for, except any that an order of spins or orbitals brings, so the crystal may be unstable against one.", "The values with spin–orbit coupling rest on a further run, with no atom moved and the spins started along c. All the others leave it out.", "The hull is built from a list of measured and predicted phases of these elements, in the same method. Most of those were relaxed by a learned potential and then loosely by DFT, which in a few left the potential's cell as it was.", "The energies of the metals with a U, and of O₂, F₂ and Cl₂, each have a shift that is fitted to measured formation enthalpies.", "A label such as Li1 counts that element's sites, in the structure's order.", "The formation energy is relative to bcc Li, Mn's fitted energy, hcp Hf and O₂'s fitted energy.", "Our list of phases has no other structure of this formula, so none was compared.", "In our tests on oxides, the gap in r²SCAN with a U missed measured ones by 0.5 eV on average, and was about as often too wide as too narrow.", "r²SCAN+U can choose the wrong magnetic order, or give one to a crystal that really has none."], "caution": "Some of these results are doubtful; see the notes after them.", "values": {"formation_energy_eV_per_atom": -2.608, "energy_above_hull_meV_per_atom": 31, "band_gap_eV": 2.86, "gap_is_direct": false, "least_direct_gap_eV": 3.09, "density_g_per_cm3": 5.36, "volume_Å3_per_atom": 9.22, "magnetic_order": "ferromagnetic", "kind_of_order_is_decided_in_this_method": false, "net_moment_μB_per_formula_unit": 3.0, "formation_energy_with_spin_orbit_eV_per_atom": -2.608, "band_gap_with_spin_orbit_eV": 2.86, "dimensions_of_bonding": 3, "is_polar": true, "nearest_neighbours_Å": {"Mn–O": 1.91, "Li–O": 1.98, "Hf–O": 2.07}, "neighbours": {"Li1, Li3 and Li4": "6 O at 2.06 to 2.30 Å [LiO₆ octahedron, uneven bonds, angles 79 to 105°]", "Li2": "6 O (2 at 1.98, 2 at 2.03 and 2 at 2.50 Å) [LiO₆ octahedron, uneven bonds, angles 80 to 100°]", "Mn": "6 O (2 at 1.91, 2 at 1.92 and 2 at 1.95 Å) [MnO₆ octahedron]", "Hf": "6 O at 2.07 Å [HfO₆ octahedron, angles 80 to 95°]", "O1 and O2": "1 Mn at 1.92 to 1.95 Å, 4 Li at 1.98 to 2.30 Å and 1 Hf at 2.07 Å", "O3": "1 Mn at 1.91 Å, 1 Hf at 2.07 Å and 4 Li (3 at 2.09 to 2.18 and 1 at 2.50 Å)"}, "shortest_distances_of_other_pairs_Å": {"Li–Li": 2.69, "Li–Mn": 2.83, "Li–Hf": 2.96, "Mn–Hf": 2.97}, "lowest_mixture_of_other_formulas": [{"formula": "Li2HfO3", "space_group": "C2/c", "share_of_atoms": 0.5, "formation_energy_eV_per_atom": -3.081, "structure_is_from": "the Materials Project"}, {"formula": "Li2MnO3", "space_group": "C2/m", "share_of_atoms": 0.5, "formation_energy_eV_per_atom": -2.198, "structure_is_from": "the Materials Project"}], "energy_above_that_mixture_meV_per_atom": 31}, "structure": {"cell": {"a": 5.123, "b": 8.957, "c": 5.085, "beta": 108.61}, "sites": [["Li", "2a", 0, 0, 0], ["Li", "2a", 0, 0.2999, 0], ["Li", "2a", 0, 0.6795, 0], ["Li", "2b", 0, 0.8291, 0.5], ["Mn", "2b", 0, 0.162, 0.5], ["Hf", "2b", 0, 0.4946, 0.5], ["O", "4c", 0.2198, 0.3191, 0.7324], ["O", "4c", 0.2353, 0.1574, 0.2727], ["O", "4c", 0.2324, 0.0141, 0.7292]], "relaxed_in": "r²SCAN+U (U = 1.7 eV on Mn)", "before_relaxation": {"source": "a calculated one from the Open Quantum Materials Database", "space_group": "C2", "cell": {"a": 5.127, "b": 8.891, "c": 5.107, "beta": 109.42}, "sites": [["Li", "2a", 0, 0, 0], ["Li", "2a", 0, 0.312, 0], ["Li", "2a", 0, 0.6825, 0], ["Li", "2b", 0, 0.8341, 0.5], ["Mn", "2b", 0, 0.1665, 0.5], ["Hf", "2b", 0, 0.4995, 0.5], ["O", "4c", 0.2259, 0.3249, 0.7363], ["O", "4c", 0.2343, 0.1626, 0.2714], ["O", "4c", 0.2382, 0.0159, 0.7328]]}}, "notes_on_the_results": {"notes": ["Through their 6 O, Li1 to Li3 each share edges with 8 Li, 2 Mn and 2 Hf, and corners with 2 Li (Li–O–Li 171 to 172°), 2 Mn and 2 Hf. Through its 6 O, Li4 shares edges with 6 Li, 3 Mn and 3 Hf, and corners with 6 Li (Li–O–Li 171 to 172°). Through its 6 O, Mn shares edges with 9 Li and 3 Hf, and corners with 6 Li. Through its 6 O, Hf shares edges with 9 Li and 3 Mn, and corners with 6 Li.", "The magnetic order is undecided, since the lowest states are too close to rank with confidence.", "The gap depends on the order: in r²SCAN+U and on the same k-points, another state, with opposed spins and no net moment, has a gap that is 0.27 eV wider.", "Occupations of the d shells' natural orbitals, out of 1 for each spin, with U = 1.7 eV on Mn: Mn, majority 1.00 × 2, 0.99, 0.49 × 2 and minority 0.33 × 2, 0.13 × 3.", "The band gap is indirect, from a point near k = (0.18, 1, −0.13) to the zone-boundary point k = (0, 1, 0.5). Both edges of the gap belong to the majority spin. The least direct gap within one spin lies at the zone-boundary point k = (0.5, 0.5, 0). Here k is in the reciprocal axes of the conventional cell."]}, "run_times": {"relaxation_and_ground_state": ["The learned potential PET-OMat, first guess at the structure, which DFT may not use (12 atoms): 9 s on 4 vCPUs (Intel Xeon).", "r²SCAN+U single point, 7 runs: from 15 s (12 atoms, 60 k-points, spin-polarised, light settings) to 36 s (24 atoms, 32 k-points, spin-polarised, light settings) on 4 vCPUs (Intel Xeon), summing to 3.0 min.", "r²SCAN+U single point, 7 runs (spin-polarised): from 17 s (24 atoms, 32 k-points, light settings) to 2.0 min (48 atoms, 128 k-points) on 16 vCPUs, summing to 4.2 min.", "r²SCAN+U relaxation (12 atoms, 100 k-points, spin-polarised, 5 steps): 17 s on 16 vCPUs (Intel Xeon).", "r²SCAN+U single point with band energies, 3 runs (12 atoms, 8×8×8 k-mesh, spin-polarised): from 12 s (bands at 26 k-points) to 27 s (bands at 150 k-points) on 16 vCPUs, summing to 64 s.", "r²SCAN+U single point with band energies (12 atoms, 60 k-points, bands at 17 k-points, spin-polarised): 14 s on 4 vCPUs (Intel Xeon).", "r²SCAN+U+SOC single point with band energies (12 atoms, 60 k-points, bands at 17 k-points): 17 s on 16 vCPUs (Intel Xeon).", "Together these used 1.8 vCPU-hours."]}}